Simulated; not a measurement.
{"formula": "CrRh5Ga4", "space_group": "Pmmm", "property": "relaxed structure and formation energy", "method": {"name": "r²SCAN", "program": "dft", "known_error": "On magnetic metals in our tests, it missed measured formation enthalpies by 0.08 eV per atom and volumes by 2% on average. Its competing phases and elements may have used any of our builds. Put on one zero, their energies agreed within 0.13 meV per atom in nine of ten, but about one magnetic run in fifty ended in another state."}, "notes": ["A learned potential took the relaxation's first steps, and DFT finished it. No distortion of lower symmetry was looked for, except any that an order of spins or orbitals brings, so the crystal may be unstable against one.", "The hull is built from a list of measured and predicted phases of these elements, in the same method. Most of those were relaxed by a learned potential and then loosely by DFT, which in a few left the potential's cell as it was.", "In our tests the cohesive energies of 22 transition metals missed by 0.4 eV per atom on average, and a compound carries its elements' errors in proportion.", "The states at the Fermi level are averaged over about 0.1 eV.", "A label such as Rh1 counts that element's sites, in the structure's order.", "The formation energy is relative to antiferromagnetic bcc Cr, fcc Rh and α-Ga.", "Our list of phases has no other structure of this formula, so none was compared.", "r²SCAN puts the magnetic metals Cr, Fe and Co too low in energy beside many of their compounds, so one that has been made can seem unstable, most of all where that element is among its competing phases. In our tests, the formation energies of CoSb, Co₂P, Zr₂Co, HfCo₂, FeGe, FeSi and Cr₃Si lay about 0.1 to 0.2 eV per atom above measured ones, but those of Pt's alloys with Cr or Fe (CrPt₃, FePt, FePt₃ and Fe₃Pt) lay about as far below.", "A non-collinear magnetic order, of which none was calculated, may be lower.", "r²SCAN can give a metal moments that are too large, or that the real one lacks, and can choose the wrong order."], "structure": {"cell": {"a": 2.977, "b": 5.985, "c": 15.282}, "sites": [["Cr", "2m", 0, 0.2313, 0], ["Rh", "1d", 0.5, 0, 0.5], ["Rh", "1h", 0.5, 0.5, 0.5], ["Rh", "2s", 0.5, 0, 0.1141], ["Rh", "2s", 0.5, 0, 0.3053], ["Rh", "2t", 0.5, 0.5, 0.1023], ["Rh", "2t", 0.5, 0.5, 0.3032], ["Ga", "4u", 0, 0.2497, 0.4006], ["Ga", "4u", 0, 0.2568, 0.2005]], "relaxed_in": "r²SCAN", "before_relaxation": {"source": "a calculated one from the Alexandria database", "space_group": "P4/mmm", "cell": {"a": 3.041, "c": 15.14}, "sites": [["Cr", "1a", 0, 0, 0], ["Rh", "1d", 0.5, 0.5, 0.5], ["Rh", "2h", 0.5, 0.5, 0.1016], ["Rh", "2h", 0.5, 0.5, 0.3008], ["Ga", "2g", 0, 0, 0.1976], ["Ga", "2g", 0, 0, 0.3994]]}}, "values": {"formation_energy_eV_per_atom": -0.622, "energy_above_hull_meV_per_atom": 32, "cohesive_energy_eV_per_atom": 4.83, "band_gap_eV": 0.0, "states_at_fermi_level_per_eV_per_atom": 0.42, "unenhanced_sommerfeld_coefficient_mJ_per_K2_per_mol_of_atoms": 0.99, "density_g_per_cm3": 10.31, "volume_Å3_per_atom": 13.61, "magnetic_order": "antiferromagnetic", "kind_of_order_is_decided_in_this_method": true, "net_moment_μB_per_formula_unit": 0.0, "dimensions_of_bonding": 3, "is_polar": false, "nearest_neighbours_Å": {"Rh–Ga": 2.51, "Cr–Rh": 2.68}, "neighbours": {"Cr": "8 Rh (4 at 2.68 and 4 at 2.69 Å), 3 Cr (1 at 2.77 and 2 at 2.98 Å) and 2 Ga at 3.07 Å", "Rh1, Rh2, Rh4 and Rh6": "8 Ga at 2.56 to 2.67 Å and 6 Rh at 2.92 to 3.07 Å", "Rh3": "4 Ga at 2.51 Å, 4 Cr at 2.68 Å and 5 Rh (1 at 2.92, 2 at 2.98 and 2 at 3.00 Å)", "Rh5": "4 Ga at 2.57 Å, 4 Cr at 2.69 Å and 6 Rh at 2.98 to 3.13 Å", "Ga1": "8 Rh (2 at 2.56, 2 at 2.58 and 4 at 2.60 Å) and 6 Ga at 2.98 to 3.06 Å", "Ga2": "8 Rh at 2.51 to 2.67 Å, 5 Ga at 2.91 to 3.07 Å and 1 Cr at 3.07 Å"}, "lowest_mixture_of_other_formulas": [{"formula": "CrRh6Ga5", "space_group": "Cmmm", "share_of_atoms": 0.6, "formation_energy_eV_per_atom": -0.668, "structure_is_from": "Alexandria"}, {"formula": "CrRh4Ga3", "space_group": "R-3m", "share_of_atoms": 0.4, "formation_energy_eV_per_atom": -0.633, "structure_is_by_analogy": true}], "energy_above_that_mixture_meV_per_atom": 32}, "notes_on_the_results": {"notes": ["The crystal's relaxation began in space group P4/mmm with 10 atoms in the primitive cell, and didn't keep that symmetry."]}, "run_times": {"relaxation_and_ground_state": ["The learned potential PET-OMat, first guess at the structure, which DFT may not use (10 atoms): 10 s on 4 vCPUs (AMD EPYC).", "r²SCAN single point, 8 runs: from 8 s (10 atoms, 64 k-points, spin-polarised) to 28 s (20 atoms, 128 k-points, spin-polarised, light settings) on 4 vCPUs (AMD EPYC), summing to 2.4 min.", "r²SCAN single point, 12 runs (spin-polarised): from 12 s (10 atoms, 676 k-points) to 2.5 min (40 atoms, 256 k-points) on 16 vCPUs (AMD EPYC), summing to 10 min.", "r²SCAN relaxation, 5 runs (spin-polarised): from 12 s (10 atoms, 288 k-points, 5 steps) to 2.3 min (40 atoms, 80 k-points, 7 steps) on 16 vCPUs (AMD EPYC), summing to 5.3 min.", "r²SCAN single point with band energies (40 atoms, 256 k-points, bands at 98 k-points, spin-polarised): 3.8 min on 16 vCPUs (AMD EPYC).", "Together these used 5.4 vCPU-hours."]}}